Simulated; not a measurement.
{"formula": "CaV2Ru3", "space_group": "P4/mmm", "property": "electric field gradients and quadrupole couplings", "method": {"name": "r²SCAN", "program": "dft", "known_error": "In our tests on 74 crystals, 83 quadrupole couplings of various elements lay typically 10% from the measured ones, and within 25% four times in five, though small ones can be far off."}, "notes": ["The gradients are for atoms at rest. Vzz is the tensor's principal value of largest size. A coupling is the size of eQVzz/h, for the isotope's tabulated quadrupole moment Q (Stone, IAEA, INDC(NDS)-0833, 2021). A site's number counts its element's sites in the structure's order."], "caution": "Some of these results are doubtful; see the notes after them.", "values": {"sites": {"Ca": {"Vzz_1e21_V_per_m2": -2.26, "asymmetry": 0.0, "isotope": "43Ca", "quadrupole_coupling_size_MHz": 2.23, "highest_NQR_line_MHz": 0.478}, "V": {"Vzz_1e21_V_per_m2": 0.51, "asymmetry": 0.0, "Vzz_axis": "along c", "isotope": "51V", "quadrupole_coupling_size_MHz": 0.64, "highest_NQR_line_MHz": 0.137}, "Ru1": {"Vzz_1e21_V_per_m2": -1.27, "asymmetry": 0.0, "isotope": "101Ru", "quadrupole_coupling_size_MHz": 14.1, "highest_NQR_line_MHz": 4.22}, "Ru2": {"Vzz_1e21_V_per_m2": 3.56, "asymmetry": 0.0, "isotope": "101Ru", "quadrupole_coupling_size_MHz": 39.6, "highest_NQR_line_MHz": 11.9}}}, "structure": {"cell": {"a": 3.023, "c": 10.121}, "sites": [["Ca", "1a", 0, 0, 0], ["V", "2g", 0, 0, 0.3452], ["Ru", "1d", 0.5, 0.5, 0.5], ["Ru", "2h", 0.5, 0.5, 0.2189]], "relaxed_in": "r²SCAN", "starting_structure": "a guess, made by putting other elements into a known structure and scaling its cell"}, "ground_state": {"method": "r²SCAN", "program": "dft", "energy_above_hull_meV_per_atom": 71, "magnetic_order": "none"}, "notes_on_the_results": {"notes": ["By Löwdin's projections, V's d orbitals hold 3.78 electrons, and dxy + dx²−y² − (dxz + dyz)/2 − dz² is +0.06, with z along the axis of Vzz. These counts move charge from anions to cations, so they compare only between sites with like neighbours, and to about 0.03 electron. A positive imbalance makes Vzz more positive, but uneven p orbitals, which aren't counted, often outweigh it.", "At Ca, Ru1 and Ru2, a coarser mesh of k-points may change the gradient by up to a quarter, or by 0.04 × 10²¹ V/m² where it is small."]}, "run_times": {"this_property": ["r²SCAN single point with electric field gradients (6 atoms, 4,332 k-points): 12 s on 16 vCPUs (AMD EPYC).", "r²SCAN single point with electric field gradients (6 atoms, 1,936 k-points): 25 s on 4 vCPUs (AMD EPYC).", "r²SCAN single point (6 atoms, 972 k-points): 21 s on 4 vCPUs (AMD EPYC).", "Together these used 6.3 vCPU-minutes."]}}